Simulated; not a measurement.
{"material": "amorphous Ge₅Te₅₂S₄₃", "nominal_atomic_percent": {"Ge": 5.0, "S": 43.0, "Te": 52.0}, "how_its_cells_were_made": "A learned potential (a NEP) cooled 6 melts of about 100 atoms (starting temperature 1200 K) at 0.7 K/ps, under 0.3 GPa, and another, PET-MAD, annealed them. VASP, in r²SCAN+rVV10 without spin, then relaxed each glass's atoms and volume at 0 K. The melts were cooled under a load, which was chosen to bring six trial glasses near their measured densities. So fast a quench leaves more disorder than a real glass has, and the composition may really crystallise or unmix.", "cell": "Number 4 of 6. One cell's values scatter about the glass's.", "atoms_in_the_cell": {"Ge": 5, "S": 43, "Te": 52}, "structure": {"method": "A learned potential's quench, last relaxed in r²SCAN+rVV10 by our DFT code.", "cubic_cell_side_angstrom": 14.691, "positions_angstrom": {"Ge": [[11.98, 2.52, 14.24], [6.94, 3.11, 0.11], [12.95, 5.25, 3.07], [9.76, 4.65, 1.32], [7.78, 3.37, 11.96]], "S": [[8.97, 6.73, 0.9], [12.93, 12.11, 8.6], [13.91, 4.73, 1.11], [0.24, 10.08, 2.25], [12.79, 5.96, 10.29], [13.91, 7.74, 14.19], [0.11, 3.47, 12.53], [14.58, 11.37, 13.4], [1.31, 14.24, 4.81], [4.83, 2.78, 0.8], [4.44, 3.94, 11.81], [10.99, 12.8, 11.31], [9.01, 7.35, 11.59], [10.88, 0.63, 14.61], [13.02, 2.46, 12.23], [7.2, 9.28, 14.06], [1.69, 0.32, 8.14], [10.74, 4.34, 14.05], [2.93, 7.45, 14.65], [10.05, 7.89, 2.2], [5.95, 3.35, 10.58], [7.29, 4.92, 13.54], [6.5, 9.72, 12.2], [2.42, 6.26, 13.02], [12.07, 9.4, 11.19], [1.34, 2.27, 13.61], [13.6, 13.16, 7.01], [2.04, 5.51, 5.87], [14.03, 4.02, 4.62], [8.25, 3.11, 1.91], [10.85, 4.53, 3.26], [1.68, 1.94, 2.17], [5.32, 5.88, 1.77], [7.61, 1.57, 13.32], [11.15, 12.02, 2.72], [13.11, 7.37, 3.7], [5.15, 4.68, 3.39], [13.44, 2.73, 1.23], [9.55, 3.45, 10.75], [3.21, 6.25, 1.55], [1.21, 4.87, 4.14], [10.31, 13.79, 3.3], [1.47, 0.05, 1.54]], "Te": [[8.94, 2.97, 5.61], [10.01, 8.74, 8.2], [8.97, 11.49, 11.49], [8.14, 6.47, 5.22], [7.18, 2.32, 7.58], [2.48, 11.36, 13.45], [5.37, 12.02, 12.51], [10.7, 4.76, 6.78], [13.4, 9.85, 0.17], [4.44, 6.45, 11.68], [9.08, 10.77, 14.61], [0.27, 11.22, 9.8], [11.51, 10.64, 4.74], [1.68, 8.13, 6.56], [11.17, 7.64, 12.62], [3.07, 11.75, 3.68], [4.46, 0.33, 12.62], [3.09, 7.08, 8.84], [3.67, 1.41, 9.02], [2.66, 9.5, 11.39], [4.62, 3.48, 7.16], [14.04, 11.53, 5.23], [1.73, 4.63, 9.62], [13.83, 8.31, 9.92], [1.98, 10.93, 7.64], [13.98, 13.78, 2.11], [1.74, 0.02, 12.61], [12.48, 8.32, 7.27], [6.17, 10.13, 6.05], [14.66, 1.11, 9.68], [9.58, 6.14, 9.45], [5.79, 13.98, 8.8], [12.74, 2.53, 8.21], [5.98, 8.85, 8.74], [5.39, 6.12, 5.34], [14.11, 5.19, 8.32], [4.11, 11.7, 9.87], [4.88, 9.65, 3.67], [0.67, 7.84, 2.89], [6.78, 6.19, 8.92], [4.81, 0.38, 0.77], [7.56, 13.03, 0.64], [10.15, 0.86, 8.48], [7.94, 13.24, 3.36], [8.41, 8.83, 3.79], [9.99, 13.04, 7.31], [10.29, 0.44, 11.26], [12.76, 13.72, 14.31], [5.02, 0.87, 4.12], [2.23, 1.61, 4.61], [7.93, 11.84, 8.67], [4.66, 13.22, 5.46]]}}, "density": {"method": "The volume that VASP's r²SCAN+rVV10 gave after the learned potential's quench.", "known_error": "It was about 4% under the measured density in 32 chalcogenide glasses and films.", "g_per_cm3": 4.39}, "thermal_conductivity": {"method": "Calculated by the harmonic theory of Allen and Feldman, in r²SCAN+rVV10 without spin, by our plane-wave PAW DFT code. That relaxed the cell's atoms again at its volume, to 0.003 eV/Å, and found its force constants by perturbation theory, at 300 eV and Γ. They were interpolated to 4×4×4 wavevectors, with the long-ranged forces of the Born charges. A mode's diffusivity sums its couplings to the others by the heat flux, and we gave that sum's delta function a Gaussian's standard deviation of 0.37 meV, which is four spacings of the lower half of the modes. The modes have Bose–Einstein statistics, and the structure is frozen at every temperature. Anharmonicity, the long free paths of sound waves, any electrons' heat and a film's interfaces are left out.", "known_error": "It usually reads low, and it failed its check on changes. For about 35 chalcogenide glasses and films at room temperature, it gave a median of about 0.75 of the measured value, and 0.6 to 1.15 for eight in ten. Most bulk selenides read about 0.7, as did Ge₂Sb₂Te₅, the best-measured film, while one laboratory's films and two Te-rich glasses mostly read high. It followed the changes among bulk Ge–Ga–Se glasses, but among like tellurides it did worse than assuming none. Other temperatures are unchecked, and many such glasses soften or crystallise below 600 K.", "cautions": ["Some of these results are doubtful; see the notes after them."], "at_300_k_w_per_m_k": 0.135, "along_x_y_and_z_at_300_k_w_per_m_k": [0.148, 0.128, 0.129], "by_temperature_w_per_m_k": {"100 K": 0.126, "150 K": 0.131, "200 K": 0.133, "250 K": 0.134, "300 K": 0.135, "400 K": 0.135, "500 K": 0.136, "600 K": 0.136}, "notes_on_the_results": {"cautions": ["In this cell, some interpolated modes away from Γ are imaginary, and are left out."]}}, "dielectric_response": {"method": "Perturbation theory in r²SCAN+rVV10 by our DFT code, on one shifted k-point, with the ions' part from the harmonic modes at Γ. One soft mode can dominate that part in a cell.", "known_error": "These weren't checked against measurements, and defect levels in a quenched cell's gap can inflate them. In 99 chalcogenide cells the electronic constant was a median 6% above that of a method in VASP, and the static one 9%. In this cell, the program warned that the k-points may be too few for this response.", "electronic_dielectric_constant": 11.4, "static_dielectric_constant": 22.6, "mean_born_charges_e": {"Ge": 2.97, "S": -1.02, "Te": 0.56}}, "run_times": ["r²SCAN+rVV10 relaxation, perturbation theory with a field and Allen–Feldman sums in our DFT code (100 atoms): 941 s on 16 vCPUs (AMD EPYC)."]}